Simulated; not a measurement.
{"formula": "Zn4Si2O7(OH)2·H2O", "space_group": "Imm2", "property": "relaxed structure and ground state", "method": {"name": "RPBE", "program": "dft", "in_general": "The crystal is relaxed with density functional theory in a plane-wave PAW code, using RPBE, a GGA functional, with spin. DFT starts from a learned potential's guess (PET-MAD or PET-OMat) where that lies near the starting structure, and from the starting structure too where the guess goes far. A few collinear magnetic orders are tried wherever a moment survives, and the relaxation keeps the starting symmetry unless such an order lowers it. All this is at 0 K, for perfectly ordered crystals, without zero-point energy, spin–orbit coupling, a Hubbard U or long-range dispersion forces."}, "notes": ["Its formula, as written here, counts as 2 formula units."], "structure": {"cell": {"a": 8.663, "b": 10.932, "c": 5.258}, "sites": [["Zn", "8e", 0.2004, 0.165, 0], ["H", "4c", 0.3699, 0, 0.1649], ["H", "4c", 0.413, 0, 0.6458], ["Si", "4d", 0, 0.1471, 0.5063], ["O", "2a", 0, 0, 0.5805], ["O", "2b", 0, 0.5, 0.0279], ["O", "4c", 0.297, 0, 0.024], ["O", "4d", 0, 0.1702, 0.1969], ["O", "8e", 0.1575, 0.2058, 0.6357]], "relaxed_in": "RPBE", "starting_structure": "a measured one from the Crystallography Open Database", "before_relaxation": {"space_group": "Imm2", "cell": {"a": 8.367, "b": 10.73, "c": 5.115}, "sites": [["Zn", "8e", 0.2047, 0.1613, 0], ["H", "4c", 0.374, 0, 0.1904], ["H", "4c", 0.4256, 0, 0.6432], ["Si", "4d", 0, 0.1465, 0.5076], ["O", "2a", 0, 0, 0.5912], ["O", "2b", 0, 0.5, 0.0195], ["O", "4c", 0.305, 0, 0.041], ["O", "4d", 0, 0.1669, 0.1938], ["O", "8e", 0.1602, 0.2055, 0.6362]]}}, "values": {"volume_Å3_per_atom": 12.45, "density_g_per_cm3": 3.21, "formation_energy_eV_per_atom": -1.61, "band_gap_eV": 3.23, "least_direct_gap_eV": 3.4, "magnetic_order": "none"}, "measured": ["Measured at an unlisted temperature: a = 8.367 Å, b = 10.730 Å and c = 5.115 Å (Zeitschrift für Kristallographie, 1977; COD 9008269). The relaxed volume is 8.4% larger. In the measured cell, the relaxed fractional coordinates put every atom within 0.12 Å of its measured place."], "notes_on_the_results": {"notes": ["Relaxed Zn₄Si₂O₇(OH)₂·H₂O (its formula unit is taken as Zn₂H₂SiO₅): space group Imm2, 20 atoms in the primitive cell, 12.45 Å³ per atom, 3.21 g/cm³", "Neighbours: Zn has 4 O (1 at 1.99, 2 at 2.00 and 1 at 2.02 Å) [ZnO₄ tetrahedron]. H1 and H2 have 1 O at 0.97 to 0.98 Å, and face 1 O at 2.22 to 2.23 Å (O–H···O 156 to 170°). Si has 4 O at 1.65 Å [SiO₄ tetrahedron, angles 106 to 112°]. O1 has 2 Si at 1.65 Å (153° apart). O2 has 2 H at 0.98 Å (101° apart). O3 has 1 H at 0.97 Å and 2 Zn at 1.99 Å (Zn–O–Zn 130°). O4 and O5 have 1 Si at 1.65 Å and 2 Zn at 2.00 to 2.02 Å. The shortest Zn–Si distance is 3.13 Å, Si–Si 3.22 Å and Zn–Zn 3.33 Å.", "Formation energy: −1.610 eV per atom, from hcp Zn (space group P6_3/mmc), H₂ molecules, Si (space group Fd-3m) and O₂ molecules.", "Magnetism: no moments survive from a start with parallel spins.", "Band gap (RPBE): 3.23 eV, indirect, from the zone-boundary point k = (0, 0.5, 0.5) to Γ. The least direct gap is 3.40 eV, at Γ. Here k is in the reciprocal axes of the conventional cell."]}, "run_times": {"this_calculation": ["RPBE single point (20 atoms, 45 k-points, spin-polarised): 23 s on 4 vCPUs (AMD EPYC).", "RPBE relaxation (20 atoms, 45 k-points, 13 steps): 2.6 min on 4 vCPUs (Intel Xeon).", "RPBE relaxation (20 atoms, 192 k-points, 2 steps): 12 s on 16 vCPUs (AMD EPYC).", "RPBE single point with band energies, 2 runs (20 atoms, 45 k-points): 9 s (bands at 16 k-points) and 19 s (bands at 52 k-points) on 4 vCPUs (AMD EPYC).", "Together these used 17 vCPU-minutes."]}}